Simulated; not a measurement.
{"formula": "RbLiMnBr4", "space_group": "P2_1/m", "property": "band gap", "method": {"name": "HSE06, without phonons or spin–orbit coupling", "program": "dft"}, "notes": ["Excitations within a partly filled d shell can absorb light far below this gap.", "Coordinates of k are in the reciprocal axes of the conventional cell.", "The remaining notes are on the crystal's structure and ground state.", "r²SCAN+U+rVV10 can choose the wrong magnetic order, or give one to a crystal that really has none."], "structure": {"cell": {"a": 6.514, "b": 7.482, "c": 8.977, "beta": 103.58}, "sites": [["Rb", "2e", 0.2222, 0.25, 0.0717], ["Li", "2e", 0.3129, 0.25, 0.6639], ["Mn", "2e", 0.8102, 0.25, 0.6523], ["Br", "2e", 0.4837, 0.25, 0.4423], ["Br", "2e", 0.6433, 0.25, 0.8864], ["Br", "4f", 0.0763, 0.0004, 0.7199]], "relaxed_in": "r²SCAN+U+rVV10 (U = 1.7 eV on Mn)", "starting_structure": "a calculated one from the Alexandria database"}, "values": {"band_gap_eV": 4.72, "gap_type": "direct", "valence_top_at": "Γ", "conduction_bottom_at": "Γ", "least_direct_gap_eV": 4.72, "sizes_of_the_largest_moments_within_atomic_spheres_μB": {"Mn": 4.42}}, "ground_state": {"method": "r²SCAN+U+rVV10", "program": "dft", "energy_above_hull_meV_per_atom": 65, "band_gap_eV": 4.07, "magnetic_order": "antiferromagnetic"}, "notes_on_the_results": {"notes": ["The valence bands are as high at the zone-boundary point k = (0, 0, 0.5), to within 0.01 eV."], "on_the_method": {"known_error": "We have no test on such salts of divalent manganese, and in our tests on ten ionic halides without moments, to which it gave 4 to 6 eV, HSE06 was 1.1 to 2.6 eV narrower than the measured band gap."}}, "run_times": {"this_property": ["HSE06 single point with band energies (14 atoms, 18 k-points, bands at 7 k-points, spin-polarised): 58 s on 16 vCPUs (Intel Xeon)."]}}